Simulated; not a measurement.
{"series": "O K edges: perfect cells of amorphous In–Ga–Zn oxides in which Zn is 1/5 of the cations", "what_changes": "how much of the rest is Ga, in place of In, and the rate of cooling where the members' names differ in it", "about": "These values are gathered from the members' own records, and the series may have further members that aren't given here. A pair of members is compared in the methods that have both. The methods disagree on it if two put it in opposite orders, each by more than any stated margin, and it's otherwise too close to tell if one is within that margin. Signs are counted likewise. A percentage is null where the mean size is within the margin. Agreement between methods doesn't show that they're right.", "quantities": [{"quantity": "the mean over a film of the edge of an O drawn at random, in eV", "methods_and_checks": ["Plane-wave PAW DFT in VASP 6.6.1, with the potentials In_d, Ga_d_GW, Zn, O and H, at 450 eV, in a periodic amorphous cell of about 72 metal atoms, made self-consistent at the one k-point (¼, ¼, ¼). Each run begins with a rough one in PBEsol, which in a charged cell gives a BRMIX warning, as it starts from neutral atoms. Every run is a single point at a structure that r²SCAN relaxed in our DFT code, in a cell that a learned potential had quenched. The O K edge is the absorption of X-rays by one O's 1s electron, in the dipole approximation, as the mean of three polarisations. The cell is made self-consistent, without spin, with a whole 1s electron or half of one taken from that O and from the cell, in the meta-GGA r²SCAN or LAK. With that density held, the empty levels are found at four special k-points. A line's energy is its level, plus the cost in total energy of the whole hole in the same functional, plus one constant for each method, which puts crystalline ZnO's highest peak at 537.6 eV, the median of seven published spectra, which span 1.1 eV. Lines are Gaussians, 1 eV wide at half height, and there are no vibrations or excitations of a second electron. Everything is for 528 to 548 eV. The edge is where the cross-section first reaches 0.25 Mb, the mean energy is weighted by it, and a peak is a maximum that stands out by 3% of the highest. An initial-state shift is the depth of r²SCAN's 1s level with no hole, less the mean in the perfect cell. The O were drawn at random. In, Ga and Zn count as bonded to O within 2.65, 2.35 and 2.5 Å, and to H within 2.45, 2.2 and 2.25, and H to O within 1.3. At three sites in r²SCAN with a whole hole, a 3×3×3 mesh in place of the four k-points changed the cross-section by 1% on average, and moved the edge and peaks by at most 0.1 eV, though a faint peak can come or go. No larger cell was tried, and no second code has repeated a spectrum. Six measured peaks of crystalline β-Ga₂O₃, In₂O₃ and Mg(OH)₂ were compared with our nearest ones. On the scale that we had fixed beforehand, from the highest peaks of ZnO and MgO, r²SCAN's with a whole hole were 1.0 eV off on average, or 30% of the peaks' spacing, which misses our bar of 15%. That matched different peaks of MgO, so after seeing the spectra we set the scale here on ZnO alone. On it the miss is 0.5 eV (15%) with a whole hole in either functional, which is no fresh test. Half a hole does as well on the oxides, but gives no separate first peak in the hydroxide. The heights weren't checked, and we found no measured spectrum of a film like these or of a defect. The methods share their atoms, so they can agree on a difference that is only the sample's scatter."], "members": [{"member": "In:Ga:Zn = 3:1:1, cooled at 10 K/ps", "note": "Over 64 values, with a standard error of about 0.05.", "r²SCAN, whole hole": 531.82, "r²SCAN, half a hole": 531.72, "LAK, whole hole": 531.79}, {"member": "In:Ga:Zn = 2:2:1, cooled at 10 K/ps", "note": "Over 64 values, with a standard error of about 0.06.", "r²SCAN, whole hole": 531.99, "r²SCAN, half a hole": 531.93, "LAK, whole hole": 531.94}], "agreement": {"margin": 0.08, "all methods": {"on_each_member's_sign": {"agree": 2, "disagree": 0}, "on_each_pair's_order": {"agree": 1, "disagree": 0}}, "r²SCAN, half a hole against r²SCAN, whole hole": {"on_each_member's_sign": {"agree": 2, "disagree": 0}, "on_each_pair's_order": {"agree": 1, "disagree": 0}, "mean_difference": -0.08, "mean_absolute_difference_as_percent_of_the_mean_size": 0.0, "mean_absolute_difference_in_changes_between_members_as_percent_of_their_mean_size": 23.5}, "LAK, whole hole against r²SCAN, whole hole": {"on_each_member's_sign": {"agree": 2, "disagree": 0}, "on_each_pair's_order": {"agree": 1, "disagree": 0}, "mean_difference": -0.04, "mean_absolute_difference_as_percent_of_the_mean_size": 0.0, "mean_absolute_difference_in_changes_between_members_as_percent_of_their_mean_size": 11.8}}}, {"quantity": "the mean over a film of the mean energy of an O drawn at random, in eV", "methods_and_checks": ["Plane-wave PAW DFT in VASP 6.6.1, with the potentials In_d, Ga_d_GW, Zn, O and H, at 450 eV, in a periodic amorphous cell of about 72 metal atoms, made self-consistent at the one k-point (¼, ¼, ¼). Each run begins with a rough one in PBEsol, which in a charged cell gives a BRMIX warning, as it starts from neutral atoms. Every run is a single point at a structure that r²SCAN relaxed in our DFT code, in a cell that a learned potential had quenched. The O K edge is the absorption of X-rays by one O's 1s electron, in the dipole approximation, as the mean of three polarisations. The cell is made self-consistent, without spin, with a whole 1s electron or half of one taken from that O and from the cell, in the meta-GGA r²SCAN or LAK. With that density held, the empty levels are found at four special k-points. A line's energy is its level, plus the cost in total energy of the whole hole in the same functional, plus one constant for each method, which puts crystalline ZnO's highest peak at 537.6 eV, the median of seven published spectra, which span 1.1 eV. Lines are Gaussians, 1 eV wide at half height, and there are no vibrations or excitations of a second electron. Everything is for 528 to 548 eV. The edge is where the cross-section first reaches 0.25 Mb, the mean energy is weighted by it, and a peak is a maximum that stands out by 3% of the highest. An initial-state shift is the depth of r²SCAN's 1s level with no hole, less the mean in the perfect cell. The O were drawn at random. In, Ga and Zn count as bonded to O within 2.65, 2.35 and 2.5 Å, and to H within 2.45, 2.2 and 2.25, and H to O within 1.3. At three sites in r²SCAN with a whole hole, a 3×3×3 mesh in place of the four k-points changed the cross-section by 1% on average, and moved the edge and peaks by at most 0.1 eV, though a faint peak can come or go. No larger cell was tried, and no second code has repeated a spectrum. Six measured peaks of crystalline β-Ga₂O₃, In₂O₃ and Mg(OH)₂ were compared with our nearest ones. On the scale that we had fixed beforehand, from the highest peaks of ZnO and MgO, r²SCAN's with a whole hole were 1.0 eV off on average, or 30% of the peaks' spacing, which misses our bar of 15%. That matched different peaks of MgO, so after seeing the spectra we set the scale here on ZnO alone. On it the miss is 0.5 eV (15%) with a whole hole in either functional, which is no fresh test. Half a hole does as well on the oxides, but gives no separate first peak in the hydroxide. The heights weren't checked, and we found no measured spectrum of a film like these or of a defect. The methods share their atoms, so they can agree on a difference that is only the sample's scatter."], "members": [{"member": "In:Ga:Zn = 3:1:1, cooled at 10 K/ps", "note": "Over 64 values, with a standard error of about 0.03.", "r²SCAN, whole hole": 538.4, "r²SCAN, half a hole": 538.61, "LAK, whole hole": 538.38}, {"member": "In:Ga:Zn = 2:2:1, cooled at 10 K/ps", "note": "Over 64 values, with a standard error of about 0.03.", "r²SCAN, whole hole": 538.48, "r²SCAN, half a hole": 538.76, "LAK, whole hole": 538.45}], "agreement": {"margin": 0.05, "all methods": {"on_each_member's_sign": {"agree": 2, "disagree": 0}, "on_each_pair's_order": {"agree": 1, "disagree": 0}}, "r²SCAN, half a hole against r²SCAN, whole hole": {"on_each_member's_sign": {"agree": 2, "disagree": 0}, "on_each_pair's_order": {"agree": 1, "disagree": 0}, "mean_difference": 0.245, "mean_absolute_difference_as_percent_of_the_mean_size": 0.0, "mean_absolute_difference_in_changes_between_members_as_percent_of_their_mean_size": 87.5}, "LAK, whole hole against r²SCAN, whole hole": {"on_each_member's_sign": {"agree": 2, "disagree": 0}, "on_each_pair's_order": {"agree": 1, "disagree": 0}, "mean_difference": -0.025, "mean_absolute_difference_as_percent_of_the_mean_size": 0.0, "mean_absolute_difference_in_changes_between_members_as_percent_of_their_mean_size": 12.5}}}]}